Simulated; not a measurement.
{"formula": "Fe2CoPt2", "space_group": "C2/m", "property": "magnetic moments under pressure", "method": {"name": "r²SCAN, from cells of slightly less and more volume with the shape and atoms relaxed, at 0 K", "program": "dft", "known_error": "In our tests of r²SCAN on three strongly magnetic metals, the net moment's fall with pressure was within 12% of the measured one in two of them, but three times too small in YFe₂, and in 29 crystals whose d ln m/d ln V was 1 or more, another meta-GGA found no magnetic order in half, and typically differed by a factor of two in the rest."}, "notes": ["The values leave out spin–orbit coupling.", "The remaining notes are on the crystal's structure and ground state.", "r²SCAN puts the magnetic metals Cr, Fe and Co too low in energy beside many of their compounds, so one that has been made can seem unstable, most of all where that element is among its competing phases.", "r²SCAN can give a metal moments that are too large, or that the real one lacks, and can choose the wrong order."], "structure": {"cell": {"a": 8.388, "b": 3.705, "c": 5.931, "beta": 133.3}, "sites": [["Fe", "4i", 0.4071, 0, 0.199], ["Co", "2a", 0, 0, 0], ["Pt", "4i", 0.2045, 0, 0.6151]], "relaxed_in": "r²SCAN", "starting_structure": "a calculated one from the Alexandria database"}, "values": {"log_moment_slope_with_log_volume": 0.42, "hydrostatic_bulk_modulus_GPa": 206}, "ground_state": {"method": "r²SCAN", "program": "dft", "energy_above_hull_meV_per_atom": 72, "magnetic_order": "ferromagnetic"}, "notes_on_the_results": {"notes": ["With 2% less and more volume (steps of 0.02 in ln V), and the shape and atoms relaxed, in the same magnetic order, the pressure changes by +4.32 and −3.94 GPa, which is a bulk modulus of 206 GPa. Each 1% of volume changes a by 0.27%, b by 0.31% and c by 0.30%, and the angles too.", "The integral of the spin density's size, which is 1.95 μB per atom, changes by −0.87% when squeezed and by +0.80% when stretched, so d ln m/d ln V is 0.42. The net moment changes by −0.066 and +0.060 μB per formula unit."]}, "run_times": {"this_property": ["r²SCAN relaxation in a fixed cell, 9 runs (5 atoms, 1,296 k-points, spin-polarised): from 21 s (4 steps) to 48 s (3 steps) on 16 vCPUs, summing to 4.6 min."]}}